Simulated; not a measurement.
{"material": "amorphous SiO₂/largely crystalline HfO₂ with an oxide layer of 50% Ga and 50% Sn", "family": "dipole layers between amorphous silica and largely crystalline hafnia", "design": {"dopant": "Sn", "codopant": "Ga", "share": 50}, "added_cations_1e14_per_cm2": {"Ga": 3.63, "Sn": 3.63}, "method": "Learned potentials made this structure. NEP89 quenched the two films, and PET-MAD relaxed them, and then, with every mass set to 25 u, melted the middle of the stack at 5000 K, held it at 3200 K for 4.5 ps, cooled it to 1400 K in 9 ps and then to 100 K, and relaxed it. r²SCAN at 500 eV (PAW, Γ point, dipole correction) then relaxed it for up to 12 steps, towards 0.12 eV/Å. Atoms tagged 0 stayed where the potentials put them, and those tagged 2 moved as one body. The undoped stacks' and crystalline oxides' values were calculated beforehand in the DFT code, with the same PAW files. A threshold shift is the vacuum step of a blank, which is the same stack with a layer of HfO₂, less this stack's.", "check_against_measurements": "This method missed its check: for six elements, differences between mean shifts were 0.32 V off, where 0.25 was allowed and predicting no change gives 0.44. That supports a large change's direction, and not its size. The other quantities are unchecked. No measured shift was compared for Ga. No measured shift was compared for Sn.", "limits": "There is no silicon channel, gate metal or fixed charge, and the layer was put at the interface by hand. The potentials have no explicit long-range electrostatics. PET-MAD's energies favour large dipoles more than r²SCAN's do, so it probably exaggerates differences between layers. The slab's free faces can set its gap. The melt's height is fixed by an assumed volume for each oxide, which the added thickness mostly repeats.", "note": "This is one small glass. Its step scatters from glass to glass by 0.6 to 1.2 V, depending on the layer, so only the mean of many is a prediction. A state's shares are as the DFT code divides it among the atoms, and another division would give other shares.", "zero_of_the_shifts": "The blank only adds HfO₂ to HfO₂, which should shift nothing, yet its vacuum step lies 0.26 ± 0.05 V from that of the stack with no layer, for an unknown cause. So the zero of these shifts is unsure by about that much, and those from the blank were mostly more negative than the measured ones.", "threshold_shift_of_all_cells_V": {"mean": 0.035, "standard_error": 0.071, "cells": 122, "mean_from_the_stack_with_no_layer": 0.296}, "r2SCAN": {"vacuum_step_hafnia_less_silica_eV": -2.947, "slab_gap_eV": 1.826, "highest_filled_state_shares": {"Si": 0.04, "O": 0.93, "Hf": 0.0, "Sn": 0.0, "Ga": 0.03}, "lowest_empty_state_shares": {"Si": 0.02, "O": 0.59, "Hf": 0.06, "Sn": 0.3, "Ga": 0.03}, "threshold_shift_V": 0.972, "largest_force_left_eV_per_angstrom": 0.039, "dopants": {"Ga": {"effective_coordination_number": 3.92, "oxygen_bond_angstrom": 1.857, "share_of_its_oxygens_on_Si": 0.5, "share_of_its_oxygens_on_Hf": 0.43}, "Sn": {"effective_coordination_number": 4.6, "oxygen_bond_angstrom": 2.026, "share_of_its_oxygens_on_Si": 0.29, "share_of_its_oxygens_on_Hf": 0.59}}, "Si_O_Si_bridges": 40, "oxygens_on_one_Si": 17, "O_O_bonds": 0}, "structure_from_the_learned_potentials": {"cell_angstrom": [10.5, 10.5, 29.0], "elements": "Si Si O O O Si O Si Si O O Si O O Si O O O O O O Si O O Si Si Si Si O O O Si O O O O Si O Si O O O O O Si O O O Si O O Si O Si O O Si O O O Si O Si O O O O O Si O Si O O O O Hf O Hf O Hf O O Hf O Hf Hf O O Hf O O O Hf O Hf O Hf O O O Hf O Hf O Hf Hf O Hf O O O O O O O O O O O O Hf O O O O Hf Hf O O Hf O O O Hf Hf Hf O Hf O O Hf O O O O O Sn O Sn O Sn Sn O Ga O O Ga O O O Ga O O O O Ga", "tags": "0110110001000111101101101011110110011101111111001001001110100000110001002121111122221222211212122111112211122121112121212212121212222122211122111111111111111111111111", "positions_angstrom": [[5.265, 9.789, 6.228], [7.593, 5.743, 9.291], [3.274, 6.048, 11.938], [4.364, 3.748, 6.633], [5.997, 5.192, 12.202], [10.186, 1.822, 11.694], [2.082, 4.79, 7.283], [4.171, 7.804, 8.241], [0.012, 1.104, 6.955], [3.312, 9.798, 11.968], [4.382, 6.175, 7.961], [0.307, 8.926, 5.963], [2.952, 1.602, 7.438], [8.289, 4.202, 12.821], [3.005, 4.714, 11.064], [6.379, 2.819, 13.568], [7.647, 7.206, 12.529], [5.263, 8.869, 7.605], [8.71, 5.325, 10.384], [1.276, 9.067, 10.448], [6.665, 4.502, 8.754], [2.848, 9.48, 10.471], [1.792, 2.886, 9.165], [0.81, 10.486, 6.066], [10.225, 9.386, 10.785], [8.231, 9.89, 6.2], [3.08, 9.708, 16.924], [6.265, 6.726, 11.748], [2.944, 3.447, 12.08], [9.981, 4.369, 15.906], [0.596, 0.721, 8.453], [6.733, 3.764, 12.298], [9.212, 1.666, 13.077], [3.448, 6.298, 5.592], [4.139, 8.991, 5.302], [0.567, 10.137, 14.631], [2.179, 2.55, 13.16], [6.479, 3.018, 10.899], [2.056, 1.378, 8.771], [1.306, 3.564, 14.128], [9.343, 8.463, 9.765], [2.524, 0.413, 17.866], [6.548, 6.76, 10.153], [2.858, 7.972, 13.84], [10.474, 4.781, 10.428], [3.057, 1.485, 13.939], [1.498, 8.148, 5.172], [10.365, 4.466, 8.76], [1.139, 4.084, 15.648], [6.758, 9.815, 5.542], [2.825, 8.132, 7.383], [5.628, 3.572, 9.604], [8.307, 6.558, 8.053], [2.994, 7.885, 5.775], [3.796, 8.332, 9.748], [2.926, 0.419, 9.71], [3.813, 6.863, 13.211], [8.932, 0.849, 6.592], [1.668, 5.01, 10.254], [9.318, 9.075, 5.274], [3.603, 5.219, 6.853], [0.397, 2.699, 6.844], [4.455, 2.186, 7.239], [5.073, 0.924, 6.402], [4.285, 4.347, 10.085], [10.158, 3.235, 11.018], [5.297, 2.321, 8.638], [10.45, 8.149, 7.382], [1.056, 3.74, 7.953], [6.4, 7.361, 15.758], [9.045, 8.014, 8.211], [8.076, 9.159, 7.633], [2.129, 5.588, 23.768], [10.496, 1.942, 18.853], [9.125, 5.588, 23.765], [9.019, 8.475, 18.504], [9.183, 7.109, 20.013], [5.797, 7.874, 17.879], [2.278, 1.578, 20.02], [7.117, 0.382, 19.679], [9.118, 2.779, 23.824], [2.124, 0.338, 23.774], [0.376, 1.63, 23.402], [0.38, 0.376, 21.818], [9.25, 3.046, 17.733], [9.131, 9.467, 22.305], [9.13, 0.34, 23.776], [0.375, 3.103, 22.016], [3.877, 6.878, 23.4], [5.881, 4.394, 19.972], [5.642, 6.933, 19.646], [5.626, 8.028, 23.827], [8.83, 6.033, 16.372], [5.622, 0.338, 23.761], [2.614, 10.013, 13.787], [7.384, 0.371, 21.818], [2.128, 4.216, 22.297], [10.45, 9.807, 17.943], [4.189, 9.122, 17.992], [2.288, 6.619, 18.914], [3.942, 5.593, 19.526], [8.706, 2.061, 16.08], [9.122, 4.214, 22.298], [7.363, 5.624, 21.818], [0.335, 5.756, 19.716], [3.738, 0.114, 19.659], [2.078, 4.502, 20.218], [5.62, 4.218, 22.301], [2.129, 2.78, 23.825], [3.69, 9.996, 15.504], [2.127, 8.03, 23.826], [1.604, 2.908, 16.647], [2.104, 9.466, 20.189], [9.202, 6.668, 14.429], [7.381, 8.349, 22.015], [9.142, 4.532, 20.233], [5.622, 5.586, 23.779], [9.097, 9.946, 20.088], [3.865, 0.369, 21.813], [10.38, 6.802, 17.783], [5.628, 9.46, 22.297], [5.619, 2.778, 23.825], [7.667, 6.966, 17.973], [3.878, 8.345, 22.008], [7.234, 9.482, 18.226], [3.872, 1.629, 23.394], [1.919, 3.017, 18.633], [3.874, 3.092, 22.0], [9.074, 8.319, 16.272], [7.376, 6.878, 23.402], [0.38, 8.349, 22.005], [0.381, 5.626, 21.813], [7.369, 3.098, 22.006], [0.61, 0.264, 19.67], [0.38, 6.882, 23.396], [2.128, 9.466, 22.299], [3.881, 5.622, 21.816], [7.569, 5.738, 19.7], [0.369, 4.345, 18.348], [4.704, 6.18, 17.427], [7.372, 1.632, 23.396], [9.132, 8.028, 23.828], [3.81, 3.832, 18.535], [7.434, 4.918, 15.294], [9.844, 0.516, 10.779], [1.148, 1.519, 12.357], [7.72, 8.09, 14.418], [4.27, 5.754, 14.331], [8.111, 3.019, 14.515], [0.103, 5.743, 11.813], [5.794, 3.126, 18.351], [5.486, 5.308, 15.736], [1.867, 5.505, 15.933], [9.514, 10.366, 13.532], [5.171, 7.604, 12.546], [7.99, 4.628, 17.912], [1.7, 6.767, 17.176], [5.558, 9.707, 20.248], [5.271, 1.389, 19.129], [1.883, 8.542, 16.649], [0.17, 9.296, 16.179], [7.638, 2.134, 18.736], [5.58, 3.443, 16.447], [7.878, 9.979, 14.223], [9.902, 9.035, 12.341], [9.09, 5.941, 12.646]]}, "structure_after_r2SCAN": {"cell_angstrom": [10.5, 10.5, 29.0], "elements": "Si Si O O O Si O Si Si O O Si O O Si O O O O O O Si O O Si Si Si Si O O O Si O O O O Si O Si O O O O O Si O O O Si O O Si O Si O O Si O O O Si O Si O O O O O Si O Si O O O O Hf O Hf O Hf O O Hf O Hf Hf O O Hf O O O Hf O Hf O Hf O O O Hf O Hf O Hf Hf O Hf O O O O O O O O O O O O Hf O O O O Hf Hf O O Hf O O O Hf Hf Hf O Hf O O Hf O O O O O Sn O Sn O Sn Sn O Ga O O Ga O O O Ga O O O O Ga", "tags": "0110110001000111101101101011110110011101111111001001001110100000110001002121111122221222211212122111112211122121112121212212121212222122211122111111111111111111111111", "positions_angstrom": [[5.265, 9.789, 6.228], [7.632, 5.715, 9.301], [3.303, 5.772, 12.095], [4.364, 3.748, 6.633], [6.087, 5.039, 12.235], [10.217, 1.653, 11.663], [2.082, 4.79, 7.283], [4.171, 7.804, 8.241], [0.012, 1.104, 6.955], [3.282, 9.595, 11.959], [4.382, 6.175, 7.961], [0.307, 8.926, 5.963], [2.952, 1.602, 7.438], [8.322, 3.919, 12.81], [3.038, 4.552, 11.078], [6.369, 2.605, 13.531], [7.715, 7.018, 12.634], [5.263, 8.869, 7.605], [8.726, 5.234, 10.411], [1.273, 8.973, 10.358], [6.665, 4.502, 8.754], [2.829, 9.422, 10.434], [1.799, 2.882, 9.157], [0.81, 10.486, 6.066], [10.242, 9.269, 10.769], [8.231, 9.89, 6.2], [3.354, 9.216, 16.877], [6.334, 6.591, 11.813], [3.007, 3.177, 11.962], [10.239, 3.913, 15.94], [0.596, 0.721, 8.453], [6.76, 3.581, 12.281], [9.282, 1.416, 13.094], [3.448, 6.298, 5.592], [4.139, 8.991, 5.302], [0.741, 9.794, 14.694], [2.288, 2.267, 13.06], [6.497, 2.906, 10.858], [2.056, 1.378, 8.771], [1.471, 3.257, 14.084], [9.317, 8.371, 9.784], [2.779, -0.119, 17.875], [6.612, 6.7, 10.228], [2.928, 7.7, 13.925], [10.525, 4.661, 10.436], [3.168, 1.213, 13.858], [1.498, 8.148, 5.172], [10.365, 4.466, 8.76], [1.373, 3.598, 15.648], [6.758, 9.815, 5.542], [2.825, 8.132, 7.383], [5.659, 3.548, 9.596], [8.307, 6.558, 8.053], [2.994, 7.885, 5.775], [3.811, 8.3, 9.744], [2.889, 0.405, 9.75], [3.909, 6.606, 13.308], [8.932, 0.849, 6.592], [1.715, 4.932, 10.284], [9.318, 9.075, 5.274], [3.603, 5.219, 6.853], [0.397, 2.699, 6.844], [4.455, 2.186, 7.239], [5.073, 0.924, 6.402], [4.336, 4.327, 10.1], [10.194, 3.081, 11.001], [5.297, 2.321, 8.638], [10.45, 8.149, 7.382], [1.056, 3.74, 7.953], [6.571, 6.987, 15.864], [9.045, 8.014, 8.211], [8.076, 9.159, 7.633], [2.44, 4.89, 23.73], [10.784, 1.288, 18.754], [9.436, 4.89, 23.727], [9.338, 7.846, 18.523], [9.479, 6.438, 20.016], [6.088, 7.333, 17.968], [2.563, 0.97, 20.02], [7.422, -0.24, 19.645], [9.429, 2.081, 23.786], [2.434, -0.36, 23.736], [0.687, 0.932, 23.364], [0.69, -0.322, 21.781], [9.544, 2.463, 17.657], [9.442, 8.769, 22.267], [9.44, -0.359, 23.738], [0.686, 2.404, 21.978], [4.188, 6.18, 23.362], [6.167, 3.703, 19.928], [5.946, 6.258, 19.679], [5.937, 7.33, 23.79], [9.089, 5.524, 16.341], [5.933, -0.36, 23.723], [2.737, 9.74, 13.809], [7.695, -0.327, 21.78], [2.438, 3.518, 22.259], [10.775, 9.164, 17.964], [4.477, 8.602, 17.913], [2.578, 6.003, 18.94], [4.24, 4.922, 19.484], [8.838, 1.668, 15.97], [9.433, 3.515, 22.261], [7.674, 4.926, 21.78], [0.641, 5.099, 19.689], [4.036, -0.488, 19.632], [2.39, 3.829, 20.172], [5.93, 3.52, 22.263], [2.44, 2.082, 23.787], [3.893, 9.694, 15.486], [2.438, 7.332, 23.788], [1.765, 2.314, 16.555], [2.422, 8.838, 20.153], [9.3, 6.231, 14.432], [7.692, 7.65, 21.978], [9.444, 3.848, 20.2], [5.933, 4.888, 23.741], [9.402, 9.296, 20.084], [4.176, -0.329, 21.775], [10.677, 6.213, 17.782], [5.938, 8.761, 22.259], [5.93, 2.08, 23.787], [7.946, 6.365, 17.981], [4.189, 7.646, 21.97], [7.56, 8.877, 18.218], [4.182, 0.931, 23.356], [2.203, 2.354, 18.546], [4.185, 2.394, 21.962], [9.368, 7.789, 16.31], [7.687, 6.179, 23.364], [0.69, 7.65, 21.968], [0.692, 4.927, 21.775], [7.68, 2.4, 21.968], [0.921, -0.343, 19.646], [0.69, 6.184, 23.358], [2.439, 8.768, 22.261], [4.192, 4.923, 21.779], [7.862, 5.076, 19.67], [0.668, 3.708, 18.327], [4.962, 5.616, 17.486], [7.683, 0.934, 23.358], [9.443, 7.33, 23.79], [4.104, 3.169, 18.458], [7.595, 4.503, 15.333], [9.819, 0.375, 10.752], [1.18, 1.302, 12.3], [7.919, 7.744, 14.575], [4.442, 5.521, 14.428], [8.128, 2.643, 14.457], [0.144, 5.552, 11.85], [6.104, 2.496, 18.256], [5.645, 4.838, 15.742], [2.202, 4.932, 16.035], [9.669, 10.129, 13.604], [5.207, 7.406, 12.622], [8.248, 3.999, 17.901], [2.006, 6.255, 17.207], [5.859, 9.044, 20.181], [5.582, 0.762, 19.076], [2.183, 8.025, 16.62], [0.448, 8.78, 16.163], [7.934, 1.489, 18.659], [5.826, 2.927, 16.377], [8.141, 9.636, 14.462], [10.022, 8.889, 12.338], [9.084, 5.664, 12.598]]}, "run_times": ["melt and quench of 2 cells with the learned potential PET-MAD, 64 runs (166 atoms): 2,485 to 5,979 s each on 4 vCPUs (AMD EPYC, Intel Xeon).", "r²SCAN relaxation, 128 runs (166 atoms): 150 to 1,558 s each on 16 vCPUs (AMD EPYC, Intel Xeon).", "HSE06 single point, 4 runs (166 atoms): 434 to 637 s each on 16 vCPUs (AMD EPYC)."]}